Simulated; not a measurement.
{"formula": "Cu3PSe3S", "space_group": "Cm", "property": "Seebeck coefficient against doping and temperature", "of": {"carriers": "holes"}, "method": {"name": "Boltzmann equation at a constant relaxation time, on HSE06's bands with spin–orbit coupling, as our own script fitted them to its levels and r²SCAN's", "program": "The DFT code and BoltzTraP2 26.3.1", "known_error": "In our tests on 16 doped crystals with gaps under 1 eV in r²SCAN, it missed 66 measured coefficients by 20 μV/K in the median, and nine in ten by under 70."}, "notes": ["BoltzTraP2 interpolated the bands from 585 k-points that symmetry leaves distinct, and misses further points near the edges by about 3 meV.", "Each mass is that of one parabolic band with as many holes and the same conductivity or Seebeck coefficient.", "The values without an axis are for grains of all orientations side by side. In so low a symmetry the axes are the conductivity's principal ones, which are found anew at each doping and temperature.", "While one sign of carrier conducts, the coefficient depends on how the relaxation time changes with energy, and not on its length. The second set of values has scattering in proportion to the density of states, which in doped crystals missed measurements by more, nearly always falling short, and sometimes had the wrong sign.", "Doping only moves the Fermi level in the static crystal's bands, which is crude at 10²¹ per cm³. Phonon drag and polarons are left out, and whether the crystal can be so doped or so heated isn't calculated.", "The remaining notes are on the crystal's structure and ground state.", "r²SCAN puts Cu's and Ag's filled d levels too high, so such a compound's gap is typically 0.6 to 1.1 eV too narrow, and can close."], "caution": "Some of these results are doubtful; see the notes after them.", "structure": {"cell": {"a": 7.631, "b": 7.695, "c": 6.525, "beta": 125.21}, "sites": [["Cu", "2a", 0, 0, 0], ["Cu", "4b", 0.0215, 0.2646, 0.5257], ["P", "2a", 0.5215, 0, 0.0083], ["Se", "2a", 0.1551, 0, 0.7593], ["Se", "4b", 0.1388, 0.2603, 0.2568], ["S", "2a", 0.6315, 0, 0.7748]], "relaxed_in": "r²SCAN", "starting_structure": "a calculated one from the Open Quantum Materials Database"}, "values": {"net_doping_per_cm3": [1e+18, 1e+19, 1e+20, 1e+21], "seebeck_coefficient_microvolt_per_K": {"300 K": [447, 260, 126, 62], "600 K": [602, 406, 233, 119], "900 K": [684, 501, 313, 161]}, "seebeck_coefficient_with_scattering_by_density_of_states_microvolt_per_K": {"300 K": [346, 164, 49, 6], "600 K": [476, 282, 116, 22], "900 K": [533, 364, 180, 50]}, "seebeck_coefficient_by_axis_microvolt_per_K": {"best conducting": {"300 K": [435, 248, 110, 49], "600 K": [572, 377, 203, 97], "900 K": [656, 467, 280, 138]}, "second": {"300 K": [473, 287, 165, 78], "600 K": [654, 458, 272, 142], "900 K": [706, 539, 346, 183]}, "third": {"300 K": [499, 312, 157, 70], "600 K": [656, 460, 282, 133], "900 K": [730, 548, 356, 177]}}, "conductivity_over_relaxation_time_1e18_per_ohm_m_s": {"300 K": [0.064, 0.61, 5.1, 39], "600 K": [0.05, 0.49, 4.6, 37], "900 K": [0.041, 0.41, 3.9, 33]}, "conductivity_over_relaxation_time_by_axis_1e18_per_ohm_m_s": {"best conducting": {"300 K": [0.15, 1.4, 10, 55], "600 K": [0.096, 0.94, 8.2, 51], "900 K": [0.069, 0.67, 6.3, 44]}, "second": {"300 K": [0.024, 0.23, 2.6, 32], "600 K": [0.027, 0.27, 2.8, 30], "900 K": [0.028, 0.27, 2.8, 28]}, "third": {"300 K": [0.022, 0.22, 2.3, 31], "600 K": [0.026, 0.26, 2.6, 29], "900 K": [0.027, 0.27, 2.7, 27]}}, "undoped_seebeck_coefficient_microvolt_per_K": {"600 K": -36, "900 K": -13}, "undoped_seebeck_coefficient_with_scattering_by_density_of_states_microvolt_per_K": {"600 K": -384, "900 K": -299}, "undoped_seebeck_coefficient_by_axis_microvolt_per_K": {"best conducting": {"600 K": 408, "900 K": 215}, "second": {"600 K": -534, "900 K": -304}, "third": {"600 K": -208, "900 K": 31}}, "undoped_conductivity_over_relaxation_time_1e18_per_ohm_m_s": {"600 K": 9.6e-05, "900 K": 0.0074}, "undoped_conductivity_over_relaxation_time_by_axis_1e18_per_ohm_m_s": {"best conducting": {"600 K": 0.00013, "900 K": 0.0093}, "second": {"600 K": 9.7e-05, "900 K": 0.008}, "third": {"600 K": 6e-05, "900 K": 0.005}}, "undoped_carriers_of_each_sign_per_cm3": {"600 K": 920000000000000.0, "900 K": 8.5e+16}, "fermi_level_below_the_valence_band_top_eV": {"300 K": [-0.06, 0.0, 0.09, 0.27], "600 K": [-0.21, -0.09, 0.05, 0.24], "900 K": [-0.39, -0.21, -0.02, 0.2]}, "conductivity_mass_in_electron_masses": {"300 K": [0.44, 0.46, 0.55, 0.72], "600 K": [0.57, 0.57, 0.62, 0.77], "900 K": [0.69, 0.69, 0.72, 0.85]}, "seebeck_mass_in_electron_masses": {"300 K": [0.7, 0.74, 1.0, 2.1], "600 K": [1.2, 1.2, 1.4, 2.2], "900 K": [1.6, 1.6, 1.7, 2.3]}, "highest_power_factor_over_relaxation_time_1e10_W_per_m_K2_s": {"300 K": 15, "600 K": 52, "900 K": 86}, "doping_at_that_power_factor_per_cm3": {"300 K": 1e+21, "600 K": 1e+21, "900 K": 1e+21}, "seebeck_coefficient_at_that_power_factor_microvolt_per_K": {"300 K": 62, "600 K": 119, "900 K": 161}, "with_a_coefficient_of_at_least_100_microvolt_per_K": {"highest_power_factor_over_relaxation_time_1e10_W_per_m_K2_s": {"300 K": 9.6}, "doping_at_that_power_factor_per_cm3": {"300 K": 2e+20}, "seebeck_coefficient_at_that_power_factor_microvolt_per_K": {"300 K": 101}}, "gap_of_these_bands_eV": 1.1}, "ground_state": {"method": "r²SCAN", "program": "dft", "energy_above_hull_meV_per_atom": 11, "magnetic_order": "none"}, "notes_on_the_results": {"notes": ["The bands are r²SCAN's, corrected by a fit to HSE06's own levels at 52 k-points. Near the edges the fit misses a point that is left out of it by about 9 meV, on average.", "The bands have a gap of 1.10 eV, against a gap of 0.41 eV in r²SCAN with spin–orbit coupling.", "Within 0.3 eV of their top, the valence bands have maxima at Γ (one valley), at Γ (one valley, 0.10 eV lower) and at Γ (one valley, 0.24 eV lower).", "The undoped crystal's own electrons and holes change the coefficient by 10 μV/K or more up to 10¹⁸ per cm³ at 900 K, and the second set's often at heavier doping and lower temperature too. Those values hang on the gap, and on giving electrons and holes the same relaxation time.", "The undoped values hang on the gap, and the coefficient above all on the assumption that electrons and holes have the same relaxation time. At 600 and 900 K they hold only for a perfect crystal, since a real one's defects can outnumber so few carriers. At 600 K the coefficient can be tens of μV/K off, since the sums count no state over 18 kT from the Fermi level. At 300 K the gap is too wide for the sums to give them.", "The highest power factor is sought among the dopings of 10¹⁷ to 10²¹ per cm³ that give the coefficient the carriers' own sign, and leave the Fermi level within 0.5 eV of the gap. At 300, 600 and 900 K it is still rising at one of those limits. At 300 K its coefficient is under 100 μV/K in size, so the carriers' own conduction of heat would leave a poor thermoelectric.", "The remaining notes are on the crystal's structure and ground state.", "The crystal lies 11 meV per atom above another structure of this formula, one from our own calculations in space group Pmn2_1."]}, "run_times": {"this_property": ["r²SCAN+SOC single point with band energies, 10 runs (8 atoms, 128 k-points): from 20 s (bands at 10 k-points) to 65 s (bands at 101 k-points) on 16 vCPUs (AMD EPYC), summing to 6.3 min.", "Gaussian-process model of a hybrid's correction to the bands, 4 runs: 2 to 4 s each on 4 vCPUs (AMD EPYC), summing to 12 s.", "HSE06+SOC single point with band energies, 3 runs (8 atoms, 3×3×3 k-mesh, light settings): from 2.2 min (bands at 12 k-points) to 3.5 min (bands at 18 k-points) on 16 vCPUs (AMD EPYC), summing to 8.0 min.", "BoltzTraP2, band interpolation and Boltzmann transport (8 atoms, 12 bands, 585 irreducible k-points): 31 s on 4 vCPUs (AMD EPYC).", "BoltzTraP2, band interpolation and search for valleys (8 atoms, 12 bands, 585 irreducible k-points): 29 s on 4 vCPUs (AMD EPYC).", "Together these used 3.9 vCPU-hours."]}}